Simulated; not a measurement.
{"material": "amorphous Lu₀.₈Nb₀.₂O₁.₇ on Ge", "family": "amorphous insulators on silicon, germanium and other cubic channels", "design": {"channel": "Ge", "host": "Lu", "guest": "Nb", "share": 0.2, "nitrogen": 0}, "what": "band alignment of amorphous Lu₀.₈Nb₀.₂O₁.₇ and Ge(001), as the mean of 10 stacks", "method": "A stack is periodic, with two abrupt interfaces on Ge(001), and has no native oxide, interlayer, hydrogen or fixed charge. The insulator has just enough extra anions to take the electrons of the faces' cut bonds. The insulator was melted and quenched between the faces by the learned potential PET-MAD, with every mass set to 25 u, under restraints that keep the channel whole, its back bonds free of anions, the anions apart and the film unpolarised. Then r²SCAN relaxed it for up to about eight steps at one k-point, with the channel's inner planes held, and lined up the two sides by the potentials at their atoms. The insulator's edges are medians over 6 cells of the glass alone, which PET-MAD quenched and r²SCAN relaxed. They are from PBE0 with 1/ε∞ of exact exchange, in one snapshot of PET-MAD's zero-point and 300 K vibrations. The channel's edges are HSE06's at r²SCAN's lattice, with the valence edge raised as spin–orbit coupling raises r²SCAN's. The code is our DFT code, but for the channel's lattice and spin–orbit shift and the glass's ε∞, which are VASP's. The optical permittivity is from r²SCAN in VASP.", "check_against_measurements": {"summary": "This method failed its check, against internal photoemission from one group on 12 channels and photoemission from seven groups on silicon. Between channels, a change in the insulator's conduction edge over the channel's valence edge was 0.68 eV off (root mean square), where 0.5 was allowed and predicting no change gives 0.70. A change of insulator was 0.69 eV off for electrons, against 0.64, and 0.87 for holes, against 0.92. Without silica, both were about twice as far off as predicting no change. Against internal photoemission, the conduction edges of insulators other than silica lay 0.5 eV too low on silicon, on average, and 0.5 eV too high on germanium. Barriers for holes were 0.7 eV too high on average, and Al₂O₃'s and HfO₂'s on silicon 0.9 to 2.3 eV too high. Nine of the alloy channels weren't compared, SiGe among them. The channel's gap, which the barrier for electrons subtracts, is unchecked, as are the density, the permittivity and the bonds.", "properties": {}}, "caveats": ["The potential feels no long-range field, and it sets where the ions near the interface end up, and so the interface's dipole. Melting eight pairs again in r²SCAN moved their mean barriers by up to 0.7 eV, and the standard errors leave that out.", "A stack has a gap if r²SCAN gives it over 0.3 eV at its one k-point. The others are averaged in, and the mean is unsound if they are the majority.", "By our own rule, a cell is partly crystallised if its cations' strongest Bragg peak is over half a perfect crystal's. Glassy ones have 0.15 to 0.4 of it, and some lie between.", "The hybrid's gaps of these glasses can miss those of real films by about 2 eV either way. Silica's is 9.9 eV against a measured 8.9 (Afanas'ev and Stesmans, 2000)."], "percent_of_stacks_with_a_gap": 80.0, "channel_gap_ev": 0.618, "values": {"electron_barrier_ev": 2.109, "hole_barrier_ev": 2.72, "insulator_gap_ev": 5.447, "density_g_cm3": 8.21, "optical_permittivity": 3.835}, "standard_errors_of_sampling": {"electron_barrier_ev": 0.097, "hole_barrier_ev": 0.083, "insulator_gap_ev": 0.084, "density_g_cm3": 0.133, "optical_permittivity": 0.056}, "standard_deviation_between_stacks_ev": 0.223, "with_the_glass_edges_from": {"r2scan": {"electron_barrier_ev": 1.462, "hole_barrier_ev": 1.563}, "hse06": {"electron_barrier_ev": 1.824, "hole_barrier_ev": 2.41}, "dielectric_dependent_pbe0_at_rest": {"electron_barrier_ev": 2.256, "hole_barrier_ev": 2.91}}, "partly_crystallised_but_counted_with_the_rest": {"stacks": "0 of 10", "cells_of_the_glass": "1 of 6"}, "definitions": "The barrier for holes is the channel's valence edge less the insulator's, and that for electrons is the insulator's conduction edge less the channel's. By our own rule, the glass's valence edge passes over one filled level for every 20 anions, which in oxides usually puts it 0.2 to 0.7 eV under the highest, and with nitrogen can put it further. Its conduction edge passes over up to as many empty levels that are spread over fewer than ten atoms.", "run_times": ["r²SCAN and HSE06 on the channel's crystal in our DFT code (8 atoms): 44 s on 16 vCPUs (Intel Xeon).", "melt, quench and vibrations of the glass with PET-MAD, 6 runs (97 atoms): 1,329 to 2,010 s each on 4 vCPUs (AMD EPYC).", "r²SCAN relaxation of the glass in our DFT code, 6 runs (97 atoms): 273 to 739 s each on 16 vCPUs (AMD EPYC, Intel Xeon).", "levels of the glass in our DFT code, once with HSE06 and twice with dielectric-dependent PBE0, 6 runs (97 atoms): 426 to 584 s each on 16 vCPUs (AMD EPYC).", "melt and quench of the insulator on the channel with PET-MAD, 10 runs (223 atoms): 805 to 1,343 s each on 16 vCPUs (AMD EPYC).", "r²SCAN relaxation of the stack in our DFT code, 10 runs (223 atoms): 290 to 1,393 s each on 16 vCPUs (AMD EPYC, Intel Xeon)."]}